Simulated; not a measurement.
{"formula": "LaMg4Ag2", "space_group": "Cmmm", "property": "relaxed structure and formation energy", "method": {"name": "r²SCAN", "program": "dft", "known_error": "On alloys and other crystals with few anions or none in our tests, it missed measured formation enthalpies by 0.05 eV per atom and volumes by 1.5% on average. Its competing phases and elements may have used any of our builds. Put on one zero, their energies agreed within 0.13 meV per atom in nine of ten, but about one magnetic run in fifty ended in another state."}, "notes": ["A learned potential took the relaxation's first steps, and DFT finished it. No distortion of lower symmetry was looked for, except any that an order of spins or orbitals brings, so the crystal may be unstable against one.", "The hull is built from a list of measured and predicted phases of these elements, in the same method. Most of those were relaxed by a learned potential and then loosely by DFT, which in a few left the potential's cell as it was.", "In our tests the cohesive energies of 22 transition metals missed by 0.4 eV per atom on average, and a compound carries its elements' errors in proportion.", "The states at the Fermi level are averaged over about 0.1 eV.", "A label such as Mg1 counts that element's sites, in the structure's order.", "The formation energy is relative to double hcp La, hcp Mg and fcc Ag."], "structure": {"cell": {"a": 4.406, "b": 17.083, "c": 4.39}, "sites": [["La", "2a", 0, 0, 0], ["Mg", "4i", 0, 0.3188, 0], ["Mg", "4j", 0, 0.1805, 0.5], ["Ag", "4j", 0, 0.4197, 0.5]], "relaxed_in": "r²SCAN", "before_relaxation": {"source": "a calculated one from the Alexandria database", "space_group": "Cmmm", "cell": {"a": 4.449, "b": 17.122, "c": 4.391}, "sites": [["La", "2a", 0, 0, 0], ["Mg", "4i", 0, 0.3178, 0], ["Mg", "4j", 0, 0.1809, 0.5], ["Ag", "4j", 0, 0.4192, 0.5]]}}, "values": {"formation_energy_eV_per_atom": -0.177, "energy_above_hull_meV_per_atom": 36, "cohesive_energy_eV_per_atom": 2.54, "band_gap_eV": 0.0, "states_at_fermi_level_per_eV_per_atom": 0.56, "unenhanced_sommerfeld_coefficient_mJ_per_K2_per_mol_of_atoms": 1.33, "density_g_per_cm3": 4.54, "volume_Å3_per_atom": 23.6, "magnetic_order": "none", "dimensions_of_bonding": 3, "is_polar": false, "nearest_neighbours_Å": {"Ag–Ag": 2.74, "Mg–Ag": 2.79, "La–Ag": 3.4}, "neighbours": {"La": "8 Ag at 3.40 Å and 8 Mg (4 at 3.79 and 4 at 3.80 Å)", "Mg1": "2 Ag at 2.79 Å (104° apart), 8 Mg (4 at 3.11, 2 at 3.22 and 2 at 3.23 Å) and 2 La at 3.80 Å [cuboctahedron]", "Mg2": "2 Ag at 2.79 Å (104° apart), 8 Mg (4 at 3.11, 2 at 3.23 and 2 at 3.24 Å) and 2 La at 3.79 Å", "Ag": "1 Ag at 2.74 Å, 4 Mg at 2.79 Å and 4 La at 3.40 Å"}, "lowest_mixture_of_other_formulas": [{"formula": "LaMg3Ag2", "space_group": "P6/mmm", "share_of_atoms": 0.612, "formation_energy_eV_per_atom": -0.231, "structure_is_from": "Alexandria"}, {"formula": "LaMg9Ag3", "space_group": "C2/m", "share_of_atoms": 0.265, "formation_energy_eV_per_atom": -0.167, "structure_is_from": "Alexandria"}, {"formula": "LaMg4Ag", "space_group": "P-62m", "share_of_atoms": 0.122, "formation_energy_eV_per_atom": -0.183, "structure_is_by_analogy": true}], "energy_above_that_mixture_meV_per_atom": 31}, "notes_on_the_results": {"notes": ["The crystal lies 36 meV per atom above another structure of this formula, one from Alexandria in space group P4_2/mnm. That structure has a formation energy of −0.213 eV per atom and 23.1 Å³ per atom, and is listed with 14 atoms in its primitive cell. On its own mesh of k-points, that structure's gap is zero in r²SCAN.", "No lower state came from starting with parallel or opposed spins."]}, "run_times": {"relaxation_and_ground_state": ["The learned potential PET-MAD, first guess at the structure, which DFT may not use (7 atoms): 11 s on 4 vCPUs (AMD EPYC).", "r²SCAN single point, 9 runs: from 7 s (7 atoms, 216 k-points, light settings) to 43 s (14 atoms, 98 k-points, spin-polarised, light settings) on 4 vCPUs (Intel Xeon), summing to 3.1 min.", "r²SCAN single point, 3 runs (14 atoms, spin-polarised, light settings): from 8 s (108 k-points) to 21 s (120 k-points) on 16 vCPUs, summing to 38 s.", "r²SCAN relaxation, 2 runs (7 atoms): 7 s (280 k-points, 6 steps) and 23 s (512 k-points, 5 steps) on 16 vCPUs.", "r²SCAN single point with band energies (7 atoms, 270 k-points, bands at 238 k-points): 5 s on 16 vCPUs (AMD EPYC).", "Together these used 32 vCPU-minutes."]}}